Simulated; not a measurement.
{"formula": "MnGa2O4", "space_group": "Fd-3m", "property": "relaxed structure and formation energy", "method": {"name": "r²SCAN+U (U = 1.7 eV on Mn)", "program": "dft", "known_error": "On oxides and halides with a U in our tests, it missed measured formation enthalpies by 0.03 eV per atom and volumes by 1% on average. Its competing phases and elements may have used any of our builds. Put on one zero, their energies agreed within 0.13 meV per atom in nine of ten, but about one magnetic run in fifty ended in another state."}, "notes": ["A learned potential took the relaxation's first steps, and DFT finished it. No distortion of lower symmetry was looked for, except any that an order of spins or orbitals brings, so the crystal may be unstable against one.", "The hull is built from a list of measured and predicted phases of these elements, in the same method. Most of those were relaxed by a learned potential and then loosely by DFT, which in a few left the potential's cell as it was.", "The energies of the metals with a U, and of O₂, F₂ and Cl₂, each have a shift that is fitted to measured formation enthalpies.", "The formation energy is relative to Mn's fitted energy, α-Ga and O₂'s fitted energy.", "In our tests on oxides of divalent Mn or Ni, the gap in r²SCAN with a U was mostly too narrow, by up to 1.8 eV.", "r²SCAN+U can choose the wrong magnetic order, or give one to a crystal that really has none."], "values": {"formation_energy_eV_per_atom": -2.165, "energy_above_hull_meV_per_atom": 0, "band_gap_eV": 2.27, "gap_is_direct": true, "least_direct_gap_eV": 2.27, "density_g_per_cm3": 5.68, "volume_Å3_per_atom": 10.79, "magnetic_order": "antiferromagnetic", "kind_of_order_is_decided_in_this_method": true, "net_moment_μB_per_formula_unit": 0.0, "dimensions_of_bonding": 3, "is_polar": false, "nearest_neighbours_Å": {"Ga–O": 2.0, "Mn–O": 2.04}, "neighbours": {"Mn": "4 O at 2.04 Å [MnO₄ tetrahedron]", "Ga": "6 O at 2.00 Å [GaO₆ octahedron, angles 83 to 97°]", "O": "3 Ga at 2.00 Å and 1 Mn at 2.04 Å"}, "shortest_distances_of_other_pairs_Å": {"Ga–Ga": 2.99, "Mn–Ga": 3.5, "Mn–Mn": 3.66}, "lowest_mixture_of_other_formulas": [{"formula": "Ga2O3", "space_group": "C2/m", "share_of_atoms": 0.714, "formation_energy_eV_per_atom": -2.176, "structure_is_from": "the Materials Project"}, {"formula": "MnO", "space_group": "Fm-3m", "share_of_atoms": 0.286, "formation_energy_eV_per_atom": -1.97, "structure_is_from": "the Materials Project"}], "energy_above_that_mixture_meV_per_atom": -48}, "structure": {"origin_choice": 2, "cell": {"a": 8.454}, "sites": [["Mn", "8a", 0.125, 0.125, 0.125], ["Ga", "16d", 0.5, 0.5, 0.5], ["O", "32e", 0.2642, 0.2642, 0.2642]], "relaxed_in": "r²SCAN+U (U = 1.7 eV on Mn)", "before_relaxation": {"source": "a calculated one from the Open Quantum Materials Database", "space_group": "Fd-3m", "origin_choice": 2, "cell": {"a": 8.484}, "sites": [["Mn", "8a", 0.125, 0.125, 0.125], ["Ga", "16d", 0.5, 0.5, 0.5], ["O", "32e", 0.2637, 0.2637, 0.2637]]}}, "notes_on_the_results": {"notes": ["Through its 4 O, Mn shares corners with 12 Ga. Through its 6 O, Ga shares edges with 6 Ga, and corners with 6 Mn.", "Learned potentials relaxed some other structures of this formula and put them higher, and DFT didn't calculate them. The nearest is in space group Imma, and is estimated to lie about 60 meV per atom higher.", "The relaxed crystal is itself among the listed phases, one built by analogy with a form of CoGa₂O₄.", "Occupations of the d shells' natural orbitals, out of 1 for each spin, with U = 1.7 eV on Mn: Mn, majority 1.00 × 2, 0.99 × 3 and minority 0.07 × 3, 0.03 × 2.", "The band gap is direct, at Γ. The valence bands are as high at a point near k = (0.29, 0.29, 0), to within 0.01 eV. Here k is in the reciprocal axes of the conventional cell."]}, "run_times": {"relaxation_and_ground_state": ["r²SCAN+U single point, 8 runs (spin-polarised): from 5 s (14 atoms, 4×4×4 k-mesh) to 16 s (14 atoms, 7×7×7 k-mesh) on 4 vCPUs, summing to 84 s.", "r²SCAN+U relaxation (14 atoms, 4×4×4 k-mesh, spin-polarised, 5 steps): 11 s on 4 vCPUs (Intel Xeon 6975P-C).", "r²SCAN+U single point with band energies, 2 runs (14 atoms, 7×7×7 k-mesh, spin-polarised): 22 s (bands at 9 k-points) and 40 s (bands at 33 k-points) on 4 vCPUs (Intel Xeon).", "Together these used 10 vCPU-minutes."]}}